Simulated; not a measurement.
{"formula": "Sc3RhPt2", "space_group": "Cmmm", "property": "electric field gradients and quadrupole couplings", "method": {"name": "r²SCAN", "program": "dft", "known_error": "In our tests on 74 crystals, 83 quadrupole couplings of various elements lay typically 10% from the measured ones, and within 25% four times in five, though small ones can be far off."}, "notes": ["Spin–orbit coupling is left out, which can move the gradients at and beside Pt. In our tests it moved some heavy elements' by next to nothing, and Bi's in Bi₂Se₃ by over half."], "caution": "Some of these results are doubtful; see the notes after them.", "structure": {"cell": {"a": 4.6, "b": 13.799, "c": 6.555}, "sites": [["Sc", "4k", 0, 0, 0.2487], ["Sc", "8n", 0, 0.3322, 0.2473], ["Rh", "4i", 0, 0.1679, 0], ["Pt", "2b", 0.5, 0, 0], ["Pt", "2c", 0.5, 0, 0.5], ["Pt", "4j", 0, 0.1655, 0.5]], "relaxed_in": "r²SCAN", "starting_structure": "a calculated one from the Alexandria database"}, "values": {"sites": null}, "ground_state": {"method": "r²SCAN", "program": "dft", "energy_above_hull_meV_per_atom": 18, "magnetic_order": "none"}, "notes_on_the_results": {"notes": ["The gradients are for atoms at rest. Vzz is the tensor's principal value of largest size, in 10²¹ V/m², and η its asymmetry. A site's number counts its element's sites in the structure's order. None is given as a value, since a gradient at Pt didn't settle.", "The gradient at Pt1 didn't settle, since its Vzz of about +4.36 changes by 2.09 on a coarser mesh of k-points.", "The gradient at Pt2 didn't settle, since its Vzz of about +1.38 changes by 0.91 on a coarser mesh of k-points.", "At Pt3, Vzz = −2.91 along c and η = 0.15. A coarser mesh of k-points changes it by 12%.", "By Löwdin's projections, Pt3's d orbitals hold 9.04 electrons, and dxy + dx²−y² − (dxz + dyz)/2 − dz² is +0.02, with z along the axis of Vzz. These counts move charge from anions to cations, so they compare only between sites with like neighbours, and to about 0.03 electron. A positive imbalance makes Vzz more positive, but uneven p orbitals, which aren't counted, often outweigh it.", "Vzz at other sites: Sc1 +0.28, Sc2 +0.15, Rh +0.47. Vzz at Sc1 and Rh is unsure, since it changes much with the k-points.", "At another element's site that isn't called unsure, a coarser mesh of k-points may change the gradient by up to a quarter, or by 0.04 × 10²¹ V/m² where it is small."]}, "run_times": {"this_property": ["r²SCAN single point with electric field gradients, 2 runs (12 atoms, 800 eV cutoff): 25 s (432 k-points) and 46 s (900 k-points) on 16 vCPUs (AMD EPYC).", "r²SCAN single point (12 atoms, 432 k-points): 16 s on 16 vCPUs (AMD EPYC).", "Together these used 23 vCPU-minutes."]}}